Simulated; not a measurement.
{"formula": "MnSO3·3H2O", "space_group": "P2_12_12_1", "property": "refractive index and optical absorption", "method": {"name": "r²SCAN+U+rVV10 by independent particles, moved to HSE06's gap, without excitons, local fields, phonons or spin–orbit coupling", "program": "dft", "known_error": "We have no test on magnets, and in our tests on 54 other crystals with direct gaps over 1.2 eV, it missed the refractive index measured below the gap by 3% on average."}, "notes": ["In a magnet one shift for all transitions is crude, and those within an ion's own shell, which colour many such crystals, are missing. Local fields would lower the index and the absorption most for light polarised perpendicular to its chains.", "The onsets share the error of HSE06's gap. We have no test on such salts of divalent manganese, and in our tests on ten ionic halides without moments, to which it gave 4 to 6 eV, HSE06 was 1.1 to 2.6 eV narrower than the measured band gap.", "The remaining notes are on the crystal's structure and ground state.", "In our tests on oxides of divalent Mn or Ni, the gap in r²SCAN with a U was mostly too narrow, by up to 1.8 eV.", "r²SCAN+U+rVV10 can choose the wrong magnetic order, or give one to a crystal that really has none."], "structure": {"cell": {"a": 5.587, "b": 9.466, "c": 9.603}, "sites": [["Mn", "4a", 0.2441, 0.1861, 0.2729], ["H", "4a", -0.0001, 0.7441, 0.5386], ["H", "4a", 0.0111, 0.6031, 0.6259], ["H", "4a", 0.0245, 0.4032, 0.1339], ["H", "4a", 0.1707, 0.972, 0.0659], ["H", "4a", 0.0628, 0.0382, 0.6167], ["H", "4a", 0.1803, 0.7914, 0.3476], ["S", "4a", 0.2393, 0.3421, 0.5615], ["O", "4a", -0.0107, 0.7069, 0.6348], ["O", "4a", 0.0073, 0.7996, 0.3666], ["O", "4a", 0.0106, 0.427, 0.599], ["O", "4a", 0.0566, 0.5778, 0.1342], ["O", "4a", 0.2152, 0.9895, 0.6325], ["O", "4a", 0.2242, 0.6286, 0.9057]], "relaxed_in": "r²SCAN+U+rVV10 (U = 1.7 eV on Mn)", "starting_structure": "a measured one from the Crystallography Open Database"}, "values": {"refractive_index_at_long_wavelengths": 1.62, "electronic_permittivity": 2.63, "refractive_index_at_589_nm": 1.64, "refractive_index_at_589_nm_by_polarisation": {"along a": 1.66, "along b": 1.61, "along c": 1.64}, "birefringence_at_long_wavelengths": 0.051, "birefringence_at_589_nm": 0.055, "abbe_number": 57, "onset_of_direct_absorption_at_1_per_μm_eV": 6.25, "onset_above_band_gap_eV": 0.19, "onset_of_direct_absorption_at_10_per_μm_eV": 6.83, "direct_absorption_at_589_nm_per_μm": 0, "efficiency_of_an_ideal_solar_cell_0.5_μm_thick_by_direct_absorption_percent": 0.0}, "measured": ["Measured on MnSO3(H2O)3 (gravegliaite, Pnma): refractive index 1.636 (single crystal, at 589 nm, greatest principal value).", "Measured on MnSO3(H2O)3 (gravegliaite, Pnma): refractive index 1.596 (single crystal, at 589 nm, middle principal value).", "Measured on MnSO3(H2O)3 (gravegliaite, Pnma): refractive index 1.59 (single crystal, at 589 nm, least principal value)."], "ground_state": {"method": "r²SCAN+U+rVV10", "program": "dft", "energy_above_hull_meV_per_atom": 30, "magnetic_order": "antiferromagnetic"}, "notes_on_the_results": {"notes": ["Every transition is moved up by 1.17 eV, which makes the least direct gap 6.07 eV, as in HSE06. That is also its band gap, to within 0.02 eV.", "The transition across r²SCAN+U+rVV10's least direct gap is forbidden or nearly so: its Kane energy 2|p|²/m is under 0.01 eV. The first transition at that point whose mean Kane energy is 1 eV or more lies 1.16 eV higher.", "Some polarisation reaches 1 per μm at 6.22 eV, and at 6.33 eV all of them do, a spread of 0.10 eV. By axis, it is first reached at 6.32 eV along a, 6.25 eV along b and 6.22 eV along c. In between, the strongest absorption falls back to 1.6 per μm, at 6.32 eV.", "Up to 13 eV, the mean ε₂, smoothed by 0.1 eV, has peaks of 1.7 at 8.0 eV and 2.2 at 9.9 eV."]}, "run_times": {"this_property": ["HSE06 single point with band energies (112 atoms, 6 k-points, bands at 6 k-points, spin-polarised): 2.4 min on 32 vCPUs (AMD EPYC).", "r²SCAN+U+rVV10 single point with independent-particle optics (112 atoms, 48 k-points, 12-point k-mesh for the optics, 547 bands, k·p interpolation between the k-points, spin-polarised): 7.4 min on 16 vCPUs (AMD EPYC).", "r²SCAN+U+rVV10 single point with independent-particle optics (112 atoms, 48 k-points, 1 k-point for the optics, 215 empty bands, spin-polarised): 7.6 min on 16 vCPUs (AMD EPYC).", "Together these used 5.3 vCPU-hours."]}}